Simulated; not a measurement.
{"formula": "Mn2SnF6", "space_group": "C2/m", "property": "magnetic ordering temperature, exchange couplings and magnons", "method": {"name": "r²SCAN+U (U = 1.7 eV on Mn) fit to collinear orders' energies, with a classical Monte Carlo", "program": "The DFT code and UppASD 6.0.2", "known_error": "On oxides and fluorides with a U it was mostly too low, and came within a quarter of the measured ordering temperature for 7 of 9 in our first test but only 1 of 11 in a second, where it gave 0.1 to 2 times the measured one, and it was far too high for a ferromagnetic iodide."}, "notes": ["These values belong to the calculated collinear order, which may well not be the real one, and another order would have others.", "The couplings are from the energies of collinear orders, with the relaxed crystal held. 19 runs were made, in cells of up to 18 atoms. The k-meshes have 36 to 72 points.", "The Curie–Weiss temperature is much rougher than an ordering temperature, and can have the wrong sign where couplings compete.", "A coupling's neighbours are the number of such pairs that an atom of its first site has, on average.", "With the same couplings, quantum spins S would have mean-field and Curie–Weiss temperatures (S + 1)/S times as large as these classical ones.", "With a U the couplings and magnons may still be too strong. Classical spins order too low, which can hide that in the temperature.", "The values leave out spin–orbit coupling.", "The remaining notes are on the crystal's structure and ground state.", "In our tests on five chlorides and bromides, the gap in r²SCAN with a U was up to 1.5 eV too narrow. We have tested no fluoride, whose gap may be several eV too narrow.", "r²SCAN+U can choose the wrong magnetic order, or give one to a crystal that really has none."], "caution": "Some of these results are doubtful; see the notes after them.", "structure": {"cell": {"a": 10.72, "b": 4.071, "c": 7.419, "beta": 118.6}, "sites": [["Mn", "4i", 0.1752, 0, 0.6052], ["Sn", "2a", 0, 0, 0], ["F", "4i", 0.0141, 0, 0.6881], ["F", "4i", 0.2821, 0, 0.4108], ["F", "4i", 0.352, 0, 0.8933]], "relaxed_in": "r²SCAN+U (U = 1.7 eV on Mn)", "starting_structure": "a calculated one from the Alexandria database"}, "values": {"neel_temperature_K": null, "mean_field_temperature_K": 33, "curie_weiss_temperature_K": -19, "model_keeps_the_order": null, "magnon_bandwidth_meV": null, "mean_spins_with_what_they_induce_μB": {"Mn": 5.0}, "chief_couplings": [{"pair": "Mn–Mn", "distance_Å": 3.31, "neighbours": 1, "spins": "parallel", "J_meV": 0.96}, {"pair": "Mn–Mn", "distance_Å": 3.4, "neighbours": 2, "spins": "half opposed", "J_meV": 0.95}, {"pair": "Mn–Mn", "distance_Å": 4.07, "neighbours": 2, "spins": "opposed", "J_meV": -3.81}, {"pair": "Mn–Mn", "distance_Å": 6.61, "neighbours": 1, "spins": "opposed", "J_meV": -0.06}]}, "ground_state": {"method": "r²SCAN+U", "program": "dft", "energy_above_hull_meV_per_atom": 75, "magnetic_order": "antiferromagnetic"}, "notes_on_the_results": {"notes": ["They are fitted to E = −Σ J e·e over pairs of unit vectors, so a positive J favours parallel spins. There are 7 couplings, out to 6.6 Å, which take in those of longer bonds. Of the couplings, 3 are too small to tell from none, and taken as none. The fit misses the energies by 0.05 meV per spin, where those energies span 9.5 meV per spin.", "All of one atom's couplings add up to: Mn +8.64 meV. In such a sum each counts as positive where it favours this order. In the model, parallel spins lie 6.7 meV per spin above this order, with the structure held.", "Cooled in UppASD, the model ends in a spiral or canted state, 0.02 meV per spin below this order. That gain is 0.4% of the cooled state's energy. In that state the Mn–Mn pairs at 3.40 Å that are opposed in this order have a mean cosine of −0.28, and the Mn–Mn pairs at 3.40 Å that are parallel in this order have a mean cosine of +0.44. The gain is under twice what the fit misses its own energies by, so it doesn't show which state is really lower.", "In a classical Monte Carlo (UppASD) the cooled state orders at 7.2 K, against 33 K in mean field. Since that state isn't the collinear order that was calculated, only the mean-field figure, which is nearly the same for both, is given as a value. In two directions or three the order has next to no stiffness against a slow twist, since its couplings are weak there, or cancel. The Monte Carlo's figure then rests on what little holds the order together, and on the shape of the sample that was simulated, so it isn't given as a value. Whether and where the real crystal orders would also depend on quantum fluctuations and on the anisotropy, which is left out."]}, "run_times": {"this_property": ["r²SCAN+U single point, 6 runs (18 atoms, 36 k-points, spin-polarised): 5 to 10 s each on 16 vCPUs (AMD EPYC), summing to 43 s.", "r²SCAN+U single point, 13 runs (spin-polarised): from 11 s (9 atoms, 72 k-points) to 30 s (18 atoms, 36 k-points) on 4 vCPUs, summing to 3.7 min.", "UppASD, classical Heisenberg Monte Carlo temperature scan with the model's ground state and spin waves (4 spins and 12 couplings per cell, supercells of some thousands of spins): 48 s on 16 vCPUs (AMD EPYC).", "Together these used 39 vCPU-minutes."]}}